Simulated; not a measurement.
{"material": "rutile TiO₂ with 2 Al for Ti and 2 interstitial H in 8 formula units, in the lowest arrangement found, stress-free", "wanted": "its energy against competing phases", "series": ["rutile TiO₂ with 2 Al for Ti in 8 formula units, made neutral, in the lowest arrangement found, stress-free: what makes it neutral changes", "rutile TiO₂ with n times 1 Al for Ti and 1 interstitial H, in the lowest arrangement found, stress-free: the share changes", "rutile TiO₂ with 2 M for Ti and 2 interstitial H in 8 formula units, in the lowest arrangement found, stress-free: M changes"], "method": "Plane-wave PAW DFT in VASP 6.6.1 (a patched build, r10), at 0 K and without spin, in a neutral periodic cell, Ti₆Al₂H₂O₁₆. It has a cutoff of 600 eV, mostly the GW potentials, a correction for Pulay stress, and 16 k-points, moved a quarter of a step off Γ. The learned potential PET-MAD relaxed all 264 distinct arrangements of the added and missing atoms. It then searched for distortions from 222 shaken starts, and PBEsol relaxed its lowest 6 minima and went on from the lowest. The arrangements had two searches, of which the second and longer favoured symmetric ones, and replaced the first only if PBEsol put it 3 meV per formula unit lower. Each functional relaxed the atoms and the lattice itself, and went on downhill wherever a vibration at Γ was unstable, alone or with a strain, whose stiffness was taken from the learned potential. So only distortions with this cell's period were tried. Each other phase has its own search and relaxations, in a cell and on a k-mesh of its own. HSE06's energies are for the r²SCAN+rVV10 structures, as PBEsol's on a fine k-mesh plus the hybrid's change from it on a coarse one.", "definitions": "A formula unit is that of the undoped host, TiO₂, with its share of any added or missing atoms. Energies have no zero-point or thermal part, and no surfaces. A cell's framework is the bonds of the cations on Ti's sites, up to 1.3 times each one's mean length. The cell counts as its phase while it keeps most of the ideal framework's bonds, gains few others, and keeps roughly its shape, so it may be tilted, distorted, or rebuilt around a dopant. Coordinations are Hoppe's effective ones.", "known_errors": ["Against measurements, where the first method is judged by marks that were set beforehand.", "The enthalpy from undoped rutile to anatase, brookite and α-PbO₂-type TiO₂, in r²SCAN+rVV10, PBEsol, the LDA and HSE06: 3 changes are off by 169%, 287%, 240% and 305% of their mean size (mark 50%); the sign is right in 0, 0, 0 and 0 of 3 (mark 100%). That misses.", "Every method here puts undoped anatase, brookite and α-PbO₂-type TiO₂ below rutile, though all three are measured to lie above it.", "In four cases, finer k-meshes moved these energies by up to 1.5 meV per formula unit (6% of that difference), and HSE06's by up to 4 meV (1% of that one).", "A doped cell is one arrangement, and not an average over them. So the arrangement, and the cell's shape, can decide the sign of a change, and of a trend with the share.", "The learned potential slightly favours polar forms. Of the first 135 cells that were searched again from another seed, two ended lower, by 1 and 4 meV per formula unit. "], "the anatase phase's energy over the rutile one's, in meV per formula unit": {"r²SCAN+rVV10": 36.1, "PBEsol": -11.7, "LDA": 11.2, "HSE06": -36.7, "methods_agree_on_the_sign": "no"}, "changes": {"from": "rutile TiO₂, stress-free", "the anatase phase's energy over the rutile one's, in meV per formula unit": {"r²SCAN+rVV10": 40.4, "PBEsol": 51.1, "LDA": 45.8, "HSE06": 54.6, "methods_agree_on_the_sign": "yes"}}, "each_phase_in_r²SCAN+rVV10": {"rutile": {"space_group": "P1", "a_b_c_A": [4.677, 4.478, 2.922], "volume_per_formula_unit_A3": 30.58, "mean_bond_A_and_coordination": {"Ti": [1.936, 5.5], "Al": [1.914, 6.0], "H": [0.983, 1.0]}, "framework's_bonds": {"ideal": 48, "lost": 0, "new": 0}, "largest_shift_from_an_ideal_site_A": 0.26, "HSE06_gap_eV": 4.03}, "anatase": {"space_group": "P2_1", "a_b_c_A": [3.719, 3.719, 9.572], "volume_per_formula_unit_A3": 33.1, "mean_bond_A_and_coordination": {"Ti": [1.935, 5.7], "Al": [1.9, 5.8], "H": [0.986, 1.0]}, "framework's_bonds": {"ideal": 48, "lost": 0, "new": 0}, "largest_shift_from_an_ideal_site_A": 0.52, "HSE06_gap_eV": 3.77}}, "run_times": ["a search with the learned potential PET-MAD, 2 runs (26 atoms): 134 to 153 s each on 16 vCPUs (Intel Xeon).", "a search with the learned potential PET-MAD, 2 runs (26 atoms): 288 to 297 s each on 32 vCPUs (AMD EPYC).", "PBEsol relaxation in VASP, 14 runs (26 atoms): 130 to 388 s each on 16 vCPUs (AMD EPYC, Intel Xeon).", "PBEsol forces on displaced atoms in VASP, 19 runs (26 atoms): 541 to 1,242 s each on 16 vCPUs (AMD EPYC, Intel Xeon).", "r²SCAN+rVV10 relaxation in VASP, 3 runs (26 atoms): 749 to 1,229 s each on 16 vCPUs (AMD EPYC).", "PBEsol permittivity and Born charges by perturbation theory in VASP, 3 runs (26 atoms): 454 to 1,033 s each on 16 vCPUs (AMD EPYC, Intel Xeon).", "r²SCAN+rVV10 forces on displaced atoms in VASP, 11 runs (26 atoms): 378 to 1,003 s each on 16 vCPUs (AMD EPYC, Intel Xeon).", "r²SCAN+rVV10 relaxation under constant forces in VASP, 2 runs (26 atoms): 946 to 1,389 s each on 16 vCPUs (AMD EPYC).", "r²SCAN+rVV10 levels on a fine mesh in VASP (26 atoms): 409 s on 16 vCPUs (AMD EPYC).", "PBEsol relaxation under constant forces in VASP, 2 runs (26 atoms): 328 to 338 s each on 16 vCPUs (AMD EPYC).", "PBEsol levels on a fine mesh in VASP, 3 runs (26 atoms): 209 to 286 s each on 16 vCPUs (AMD EPYC).", "LDA relaxation in VASP, 2 runs (26 atoms): 167 to 281 s each on 16 vCPUs (AMD EPYC, Intel Xeon).", "LDA forces on displaced atoms in VASP, 5 runs (26 atoms): 70 to 703 s each on 16 vCPUs (AMD EPYC, Intel Xeon).", "LDA permittivity and Born charges by perturbation theory in VASP (26 atoms): 912 s on 16 vCPUs (AMD EPYC).", "LDA relaxation under constant forces in VASP, 2 runs (26 atoms): 205 to 208 s each on 16 vCPUs (AMD EPYC, Intel Xeon).", "LDA levels on a fine mesh in VASP (26 atoms): 143 s on 16 vCPUs (AMD EPYC).", "HSE06 single point in VASP, 2 runs (26 atoms): 534 to 733 s each on 32 vCPUs (AMD EPYC, Intel Xeon).", "dielectric-dependent hybrid single point in VASP (26 atoms): 423 s on 32 vCPUs (Intel Xeon).", "r²SCAN+rVV10 permittivity and Born charges in finite fields in VASP (26 atoms): 1,579 s on 32 vCPUs (Intel Xeon)."]}